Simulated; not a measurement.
{"formula": "AgAuTe4", "space_group": "P2/c", "property": "surface energy and work function", "of": {"face": "(2 1 -2)", "termination": "Te, with Te at 0.14 Å and Ag2Au2Te4 at 0.38 Å beneath it as cut"}, "method": {"name": "r²SCAN+rVV10 on a slab", "program": "dft", "known_error": "In our r²SCAN tests, work functions were 0.2 eV too low on average and up to 0.7 (37 faces of 16 crystals), and five elements' mean surface energies within 21% of measurement; compounds' are untested."}, "notes": ["The surface stress is rough: in our test on one face of a metal, it went from 0.8 to 1.9 N/m with the mesh and the thickness.", "The cut breaks 3.6 Ag–Te (2.93 to 3.26 Å), 1.8 Au–Te (2.71 Å) and 1.8 Te–Te (2.82 Å) bonds per nm², besides 1.8 Au–Te (3.37 Å) contacts, for the two new faces together.", "The slab is bare and stoichiometric. A learned potential (PET-OMat) chose its cut and starting positions, from which r²SCAN+rVV10 relaxed it. A reconstruction may have been missed, and no other thickness was tried.", "The values leave out spin–orbit coupling.", "The remaining notes are on the crystal's structure and ground state.", "r²SCAN+rVV10 puts Cu's and Ag's filled d levels too high, so such a compound's gap is typically 0.6 to 1.1 eV too narrow, and can close."], "values": {"surface_energy_J_per_m2": 0.47, "work_function_eV": 4.94, "tensile_surface_stress_averaged_over_directions_N_per_m": 0.3, "outer_atoms_move_out_from_slab_middle_A": {"Te": -0.61}}, "structure": {"cell": {"a": 8.928, "b": 4.51, "c": 10.204, "beta": 124.06}, "sites": [["Ag", "2e", 0, 0.0196, 0.25], ["Au", "2b", 0.5, 0.5, 0], ["Te", "4g", 0.2036, 0.4686, 0.2046], ["Te", "4g", 0.3071, 0.0992, 0.0453]], "relaxed_in": "r²SCAN+rVV10", "starting_structure": "a measured one from the Crystallography Open Database", "slab": {"atoms": 48, "thickness_A": 12.3, "surface_cell": {"a": 9.04, "b": 12.69, "gamma": 104.5}}}, "ground_state": {"method": "r²SCAN+rVV10", "program": "dft", "energy_above_hull_meV_per_atom": 0, "magnetic_order": "none"}, "run_times": {"this_property": ["The learned potential PET-OMat, first guess at the structure, which DFT may not use (12 atoms): 9 s on 4 vCPUs (Intel Xeon).", "The learned potential PET-OMat, screening and relaxations of candidate slabs, 3 runs (at most 112 atoms): from 47 s (1 face) to 4.4 min (14 faces) on 16 vCPUs (AMD EPYC), summing to 6.0 min.", "r²SCAN+rVV10 relaxation in a fixed cell, 3 runs (cell with vacuum): from 76 s (36 atoms, 20 k-points, 6 steps) to 2.3 min (48 atoms, 12 k-points, 7 steps) on 16 vCPUs (Intel Xeon), summing to 5.5 min.", "r²SCAN+rVV10 single point, 4 runs: from 61 s (12 atoms, 630 k-points) to 5.2 min (36 atoms, 42 k-points, cell with vacuum) on 4 vCPUs (Intel Xeon), summing to 12 min.", "r²SCAN+rVV10 single point (48 atoms, 30 k-points, cell with vacuum): 2.1 min on 16 vCPUs (Intel Xeon).", "r²SCAN+rVV10 single point (48 atoms, 36 k-points, cell with vacuum): 5 s on one H100 GPU.", "r²SCAN+rVV10 single point with band energies (36 atoms, 42 k-points, bands at 17 k-points, cell with vacuum): 55 s on 16 vCPUs (AMD EPYC).", "Together these used 4.7 vCPU-hours and 5 s of an H100.", "These runs were for 3 cuts of its faces together."]}}